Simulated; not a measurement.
{"formula": "Se2O5", "space_group": "P2_1/c", "property": "point defect", "of": {"defect": "C on O's site", "site": ["O", "4e", 0.2073, 0.154, 0.0384]}, "method": {"name": "r²SCAN+rVV10 supercell at one k-point, searched from several starting structures in PBEsol, corrected for its size, and set against HSE06's band edges", "program": "VASP 6.6.1, with our DFT code for the band edges and the permittivity, and pydefect 0.10.1 for the correction", "known_error": "Twenty-four acceptors' levels were 0.26 eV from measured ones on average, and mostly too deep; formation energies were 0.5 eV off for Schottky and Frenkel pairs, nearly all in halides, and a like calculation of neutral oxygen vacancies was 0.8 eV off."}, "notes": ["Only the nearest neighbours are listed, so longer bonds may be left out.", "The remaining notes are on the crystal's structure and ground state.", "The gap in r²SCAN+rVV10 is typically 20 to 30% too narrow, by our tests."], "caution": "Some of these results are doubtful; see the notes after them.", "structure": {"cell": {"a": 4.494, "b": 6.956, "c": 13.59, "beta": 92.37}, "sites": [["Se", "4e", 0.0015, 0.2033, 0.1291], ["Se", "4e", 0.1483, 0.2483, 0.8618], ["O", "4e", 0.2082, 0.6098, 0.8777], ["O", "4e", 0.2073, 0.154, 0.0384], ["O", "4e", 0.2062, 0.7567, 0.6408], ["O", "4e", 0.2332, 0.5167, 0.3446], ["O", "4e", 0.2476, 0.2103, 0.2294]], "relaxed_in": "r²SCAN+rVV10", "starting_structure": "a measured one from the Crystallography Open Database"}, "values": {"stable_charges": null, "transition_levels": null, "formation_energy_with_fermi_level_at_valence_band_top_eV": null, "formation_energy_with_fermi_level_in_mid_gap_eV": null}, "ground_state": {"method": "r²SCAN+rVV10", "program": "our DFT code", "energy_above_hull_meV_per_atom": 80, "magnetic_order": "none"}, "notes_on_the_results": {"notes": ["Charges from +4 to −2 were calculated, in a supercell of 112 atoms whose images lie 11.4 Å apart. There, at one mean-value k-point, away from Γ, VASP relaxed 23 defect structures with PBEsol, and then, with r²SCAN+rVV10, the best at each charge that the defect held. A relaxation stops, often at its first step in the second functional, once it is predicted to gain under 4 meV more in the first or 8 meV in the second, and that gain is counted. One that runs out of steps may have up to 50 meV left. The size correction (after Kumagai and Oba) uses a static permittivity of 3.0 to 14.2 by axis. Of three sites it is on the one that is lowest at a charge of −2, by 0.02 and 0.02 eV in PBEsol. Its other charges were started only there, and on another site its levels may differ. Of the five sites that O has, only three were calculated.", "The band edges are HSE06's, by our DFT code, 4.7 eV apart. Aligned by the mean electrostatic potential, HSE06's valence-band top lies 0.59 eV below r²SCAN+rVV10's, and its conduction-band bottom 0.46 eV above r²SCAN+rVV10's, whose gap is 3.63 eV with the supercell's settings. Unless it is said below, a deep level stays put while those edges move, so its depth changes by that edge's shift.", "The defect's levels aren't settled, since at a charge of +4 and +2 a run didn't finish or didn't settle, and at a charge of −1 and −2 the whole cell rearranged. Started from the same rearrangement, the perfect supercell gains nothing that matters in PBEsol, so the rearrangement is the defect's own, and reaches too far for this cell.", "The study goes on without counting those runs of the defect, so none of the numbers below is settled. That leaves no calculated state at a charge of +4 and −1, though one there may be stable. It may lie far lower, so any formation energy below may be far too high, and any charge beyond those that were calculated is a guess. As the Fermi level rises through the gap, the defect's charge goes from +2 to 0. (+2/0) lies 1.50 eV above the valence-band top and 3.18 eV below the conduction-band bottom. It takes more than one electron at once (negative U), and there the charge +1 lies 0.71 eV higher.", "At a charge of 0, it has 1 O at 1.13 Å, where O had 1 Se at 1.61 Å (of which 1 Se is now 3.16 Å away), and lies 1.7 Å off the site, and 3 O atoms have moved 1.4 to 1.6 Å off their sites. At a charge of +2, it has 1 O at 1.13 Å, where O had 1 Se at 1.61 Å (of which 1 Se is now 3.05 Å away), and lies 0.9 Å off the site, and one Se atom has moved 1.9 Å off its site.", "Formation energy, not settled: 4.25 eV with the Fermi level in mid-gap (1.26 eV at the valence-band top and 4.25 eV at the conduction-band bottom), with chemical potentials, counted from the elements at 0 K, of −4.15 eV for C and 0.00 eV for O, in equilibrium with solid CO₂ from the Materials Project. By these energies the crystal can't form from O₂ at 1000 K and 1 bar (−1.10 eV for O), so, of the growths that its competing phases allow, the one that needs the least of that gas is taken, whether or not it is the best. These energies put the crystal 71 meV per atom above its competing phases of other formulas, so it is taken as level with them, which narrows the chemical potentials' range or fixes them.", "At a charge of +4, +2 and −2 at least one starting structure didn't settle, or rearranged the whole cell, and is left out.", "These further numbers aren't settled. States at a charge of −1 and −2 aren't counted, since the whole cell rearranged. If they are counted, then by r²SCAN+rVV10's own states, at +3, +2, +1, 0, −1 and −2, (0/−2) lies 2.29 eV below the conduction-band bottom, and the uncounted state at a charge of −1 misses being stable by 0.89 eV.", "The test by which the rearrangement is called the defect's own counts from a perfect supercell that had already rearranged with no defect. By PBEsol, that cell's atoms had moved by 0.22 Å in the root mean square, and it had fallen by 1.69 eV (15 meV per atom). So at the search's rough settings the crystal itself isn't stable, and the rearrangement may not be the defect's own.", "The remaining notes are on the crystal's structure and ground state.", "Learned potentials relaxed some other structures of this formula and put them higher, and DFT didn't calculate them, so one may still be lower."]}, "run_times": {"this_property": ["Our DFT code, r²SCAN single point, 2 runs (28 atoms): 18 s (24 k-points) and 27 s (96 k-points) on 4 vCPUs (Intel Xeon 6975P-C).", "Our DFT code, r²SCAN single point with band energies (28 atoms, 24 k-points, bands at 59 k-points): 3 s on one H100 GPU.", "Our DFT code, r²SCAN single point with band energies, 4 runs (28 atoms): from 24 s (24 k-points, bands at 23 k-points) to 48 s (70 k-points, bands at 4 k-points) on 4 vCPUs (Intel Xeon), summing to 2.4 min.", "Our DFT code, HSE06 single point with band energies (28 atoms, 18 k-points, bands at 4 k-points): 2.5 min on 16 vCPUs (AMD EPYC).", "Our DFT code, r²SCAN DFPT Γ-point phonons, permittivity and Born charges with their ground state (28 atoms, 24 k-points, further k-points of its own for the field's response): 80 s on 16 vCPUs (AMD EPYC).", "pydefect, finite-size charge corrections, 24 runs: 2 to 5 s each on 4 vCPUs, summing to 68 s.", "Its runs, timed or not, include those on the perfect crystal, and any on an element, but not those behind its hull of competing phases."]}}